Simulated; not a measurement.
{"formula": "NiCr2O4", "space_group": "Cm", "property": "relaxed structure and ground state", "method": {"name": "r²SCAN+D3", "program": "dft", "in_general": "The crystal is relaxed with density functional theory in a plane-wave PAW code, using r²SCAN+D3, with spin. That is r²SCAN, a meta-GGA functional, with the D3(BJ) correction for dispersion forces. DFT starts from a learned potential's guess (PET-MAD or PET-OMat) where that lies near the starting structure, and from the starting structure too where the guess goes far. A few collinear magnetic orders are tried wherever a moment survives, and the relaxation keeps the starting symmetry unless such an order lowers it. All this is at 0 K, for perfectly ordered crystals, without zero-point energy, spin–orbit coupling or a Hubbard U. D3 adds an attraction between pairs of atoms, whose strength goes by their elements and their numbers of neighbours. It is used with Becke–Johnson damping and without its three-body term. D4 has one, but its pair terms differ too, since they depend on charges and have other fitted numbers. In the binding between layers, chains or molecules, that difference outweighed the triples in about half of 38 crystals that we compared. For some elements the pairs' strength can change abruptly with the number of neighbours, which put steps of up to 75 meV per atom in the energies of their measured crystals as we scaled the cells. Such steps turned up with Cr, Mn, Fe, Co, Ni, Ge, Mo, Tc, Ru, Pd, In, Sn, W, Re, Tl and Pb, though seldom with some of them."}, "notes": ["The dispersion term of r²SCAN+D3 can change abruptly with an atom's number of neighbours. As we scaled measured crystals' cells, this put steps of up to 53 meV per atom in the energies of some with Cr, and of up to 15 meV per atom in the energies of some with Ni. We didn't check this crystal or its elements' references for such a step. One could make its cell and energy wrong."], "caution": "Some of these results are doubtful; see the notes after them.", "structure": {"cell": {"a": 10, "b": 5.866, "c": 6.064, "beta": 126.55}, "sites": [["Ni", "2a", 0, 0, 0], ["Ni", "2a", 0.2726, 0, 0.7762], ["Cr", "2a", 0.6337, 0, 0.3871], ["Cr", "2a", 0.6378, 0, 0.8921], ["Cr", "4b", 0.3858, 0.2507, 0.3893], ["O", "2a", 0.3898, 0, 0.1772], ["O", "2a", 0.3917, 0, 0.6117], ["O", "2a", 0.8809, 0, 0.6012], ["O", "2a", 0.8821, 0, 0.1682], ["O", "4b", 0.1318, 0.2758, 0.6362], ["O", "4b", 0.1382, 0.2778, 0.1422]], "relaxed_in": "r²SCAN+D3", "starting_structure": "a measured one from the Crystallography Open Database", "before_relaxation": {"space_group": "Fd-3m", "origin_choice": 2, "cell": {"a": 8.309}, "sites": [["Ni", "8a", 0.125, 0.125, 0.125], ["Cr", "16d", 0.5, 0.5, 0.5], ["O", "32e", 0.2615, 0.2615, 0.2615]]}}, "values": {"volume_Å3_per_atom": 10.21, "density_g_per_cm3": 5.27, "formation_energy_eV_per_atom": -2.057, "band_gap_eV": 1.09, "least_direct_gap_eV": 1.15, "magnetic_order": "antiferromagnetic", "net_spin_moment_μB_per_formula_unit": 0.0, "largest_atomic_spin_moment_μB": 2.37}, "measured": ["Measured at 302 K, in space group Fd-3m: a = 8.309 Å (Ueno et al., Acta Crystallographica C, 1999; COD 2009226). The relaxed volume is 0.4% smaller. The relaxed crystal is less symmetric than the measured one: its cell's shape differs by strains of up to 3.4%, and its atoms are displaced by up to 0.10 Å."], "notes_on_the_results": {"notes": ["Relaxed NiCr₂O₄: space group Cm, which is within 0.1 Å of space group Imma, 14 atoms in the primitive cell, 10.21 Å³ per atom, 5.27 g/cm³", "The crystal began in space group Fd-3m with 14 atoms in the primitive cell, and lost some of that symmetry.", "Neighbours: Ni1 and Ni2 have 4 O at 1.96 to 1.97 Å [NiO₄ tetrahedron, angles 105 to 122°]. Cr1, Cr2 and Cr3 have 6 O at 1.97 to 2.01 Å [CrO₆ octahedron, angles 81 to 98°]. O1, O2, O3 and O4 have 3 Cr at 1.97 to 1.99 Å and 1 Ni at 1.96 to 1.97 Å. O5 and O6 have 1 Ni at 1.97 Å and 3 Cr at 1.98 to 2.01 Å. The shortest Cr–Cr distance is 2.89 Å, Ni–Cr 3.27 Å and Ni–Ni 3.46 Å.", "Formation energy: −2.057 eV per atom, from ferromagnetic fcc Ni (space group Fm-3m), antiferromagnetic bcc Cr (space group Im-3m) and O₂ molecules.", "D3's coefficients for Ni aren't steady in this crystal. As its lengths go from 85% to 102%, their change moves D3's energy by 12.0 meV per atom, by the program s-dftd3. In our tests of HSE06+D3, crystals in which it moved by over 8 meV per atom typically came out 2% larger in volume than in r²SCAN+rVV10, and others 3% smaller. So this cell and its energy may be false.", "Magnetism: undecided, since the states that were compared may fill their orbitals differently. The results here are for the one that ends lowest, which is antiferromagnetic, with no net moment. Spins are opposed in all of the Cr1–Cr3 pairs at 2.89 Å and in all at 2.91 Å. The moments within atomic spheres, whose radii are about 0.4 of each atom's shortest bond and so grow with it, are Ni2 ±1.56, Ni1 ±1.58, Cr3 ±2.37, Cr2 ±2.36, Cr1 ±2.36, O5 ±0.06, O6 ±0.06, O1 ±0.03, O4 ±0.04 μB.", "This is the lowest state found from 20 collinear starts. On the structure to which parallel spins first relaxed, rougher runs with fewer k-points give the states these energies in meV per Ni or Cr atom, by the share of pairs that are opposed: this order (7/12 of Cr–Cr at 2.94 Å and 1/4 of Ni–Ni at 3.60 Å), −242; 2/3 of Cr–Cr at 2.94 Å and half of Ni–Ni at 3.60 Å, −238; 2/3 of Cr–Cr at 2.94 Å and all of Ni–Ni at 3.60 Å, −229; Cr opposed to Ni, −122; parallel, 0. With each relaxed and with the full k-points, this state lies 83 meV per Ni or Cr atom below parallel spins. The list leaves out further states, from −225 up. In the list, the states at −122 and 0 are metals.", "The starting symmetry leaves electrons in a partly filled degenerate level, which this order's lower symmetry splits. Parallel spins weren't found with it split alike, so the difference between the two isn't a coupling of spins alone, and isn't counted as one.", "The list is from before parallel spins gained 175 meV per Ni or Cr atom, so its differences hold much of that gain, and aren't couplings of the spins.", "Band gap (r²SCAN+D3): 1.09 eV, indirect. The least direct gap is 1.15 eV. That is in the zone of the magnetic cell, which is twice as large as the crystal's primitive cell and folds its bands."], "on_the_method": {"caveats": ["D3's coefficients for Ni aren't steady in this crystal. As its lengths go from 85% to 102%, their change moves D3's energy by 12.0 meV per atom, by the program s-dftd3. In our tests of HSE06+D3, crystals in which it moved by over 8 meV per atom typically came out 2% larger in volume than in r²SCAN+rVV10, and others 3% smaller. So this cell and its energy may be false.", "D3's coefficients change steeply with this crystal's size, which may have given it a false cell, energy, modulus or magnetic order."]}}, "run_times": {"this_calculation": ["r²SCAN+D3 single point, 10 runs (14 atoms, spin-polarised): from 10 s (5×5×5 k-mesh, light settings) to 49 s (9×9×9 k-mesh) on 4 vCPUs (Intel Xeon), summing to 3.5 min.", "r²SCAN+D3 relaxation, 4 runs (spin-polarised): from 44 s (14 atoms, 5×5×5 k-mesh, 10 steps) to 2.5 min (28 atoms, 72 k-points, 2 steps) on 16 vCPUs, summing to 5.7 min.", "r²SCAN+D3 single point, 11 runs (14 atoms): from 6 s (5×5×5 k-mesh, light settings) to 42 s (5×5×5 k-mesh, spin-polarised, light settings) on 4 vCPUs, summing to 3.9 min.", "r²SCAN+D3 single point, 10 runs (spin-polarised): from 8 s (28 atoms, 64 k-points, light settings) to 2.7 min (28 atoms, 256 k-points) on 16 vCPUs, summing to 5.3 min.", "r²SCAN+D3 relaxation, 6 runs (spin-polarised): from 8 s (14 atoms, 5×5×5 k-mesh, 8 steps) to 4.9 min (28 atoms, 36 k-points, 18 steps) on 16 vCPUs, summing to 7.9 min.", "r²SCAN+D3 single point with band energies, 2 runs (28 atoms, 256 k-points, spin-polarised): 2.6 min (bands at 86 k-points) and 3.1 min (bands at 32 k-points) on 16 vCPUs (Intel Xeon).", "s-dftd3, D3 dispersion energies at several volumes (28 atoms): 1 s on 4 vCPUs (AMD EPYC).", "Together these used 7.1 vCPU-hours."]}}